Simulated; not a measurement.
{"guest": "In", "face": "RuAl(110)", "about": "In in place of Al, from the face inwards. That bears on whether it gathers at the face of a growing film of RuAl, or is buried in it. The face was cut from the crystal with a = 2.99 Å, with Al and Ru outermost. In r²SCAN+rVV10 a thinner clean slab has a lower magnetic state, which isn't used.", "method": "Plane-wave PAW DFT in VASP 6.6.1, with its usual datasets at 450 eV. rev-vdW-DF2 made the structures, from the proposals of the learned potential PET-MAD. RPBE, BEEF-vdW and r²SCAN+rVV10 are single points on those, with all lengths scaled to each one's own lattice. The face is an ideal one, in a small cell with no other defect, and energies are electronic unless they say otherwise. The slab is Al36Ru36, 10.6 Å thick with its lowest 24 atoms held, in a cell of 0.76 nm² by 24.1 Å. Its k-mesh is 3×3 for structures and 4×4 shifted for energies, which are extrapolated from a Gaussian smearing of 0.2 eV, and have a dipole correction. The slab's runs have no spin, and each state was tested for a magnet from one start in rev-vdW-DF2. Against rev-vdW-DF2's, lengths are +1.0% in RPBE, +0.6% in BEEF-vdW, -0.4% in r²SCAN+rVV10. The guest is counted from InH3 less 3/2 H2, in the gas, and the atom that it replaces from solid Al, which needn't be in equilibrium with this compound.", "search": "One Al atom was replaced in each of 3 of its planes. At each site, PET-MAD relaxed 32 starts up to 1.5 Å off the site, and DFT the lowest one or two that stayed within 2.4 Å of it and left the other atoms on theirs. Any structure in which whole planes of the film had slid was set aside, even if lower, since these values are for the unfaulted film. The guest may be lower between the atoms, on top of the face, or where a neighbour has filled the site, none of which is sought here, and nor is any barrier.", "known_errors": ["Our check against measurements, mostly quoted ones, had only lone atoms in pure metals, with no halogen and only two on a lattice site. It added the interstitials' zero-point energies. For the deepest H's energy against the enthalpy of solution in the bulk, in 14 cases (H), rev-vdW-DF2 was off by a mean 0.11 eV (24% of their mean size), and by 21% in the changes between them, which met our mark. The first figure is 42% in RPBE, 52% in BEEF-vdW and 23% in r²SCAN+rVV10. For the face's state against the deepest, beside the enthalpy of segregation, in 15 cases (C, S, Si and H), rev-vdW-DF2 was off by a mean 0.29 eV (23% of their mean size), and by 56% in the changes between them, which missed our mark. The first figure is 25% in RPBE, 25% in BEEF-vdW and 30% in r²SCAN+rVV10. Those on a lattice site were off by 0.70 eV (50%) and 0.75 eV (79%), against measurements that we had marked beforehand as weak.", "In random samples, the differences between a case's states and tops moved by a mean 0.01 eV (1% of their mean size) and at most 0.10 eV, in 174 cases, with two more k-points each way in rev-vdW-DF2. Lone atoms' formation energies then moved by a mean 0.01 eV (1% of their mean size) and at most 0.14 eV, in 171 cases. The Bader charges' grid wasn't tested.", "Our DFT code, a second code with its own datasets, differed on the energies between states and tops by a mean 0.02 eV (1% of their mean size) and at most 0.14 eV, in 122 cases, and in r²SCAN+rVV10 by a mean 0.02 eV (1% of their mean size) and at most 0.15 eV, in 122 cases. It didn't repeat the formation energies.", "On lattice sites, a larger slab moved those differences in rev-vdW-DF2 by a mean 0.11 eV (13% of their mean size) and at most 0.53 eV, in 18 cases, and the formation energies by a mean 0.09 eV (5% of their mean size) and at most 0.59 eV, in 20 cases.", "Between the atoms, a larger slab moved those differences in rev-vdW-DF2 by a mean 0.08 eV (4% of their mean size) and at most 0.37 eV, in 9 cases, and the formation energies by a mean 0.05 eV (4% of their mean size) and at most 0.20 eV, in 9 cases.", "With three times the starts, on the same potential, 1 of 119 states and 1 of 15 tops were new or over 0.05 eV lower."], "sites": [{"site_under_the_outermost_atoms_Å": 0.0, "the_guest_lies": "in the site", "formation_energy_eV": {"rev-vdW-DF2": -1.44, "RPBE": -0.99, "BEEF-vdW": -1.32, "r²SCAN+rVV10": -1.37, "range": "0.45 eV, 35% of their mean size", "signs": "agree"}, "energy_over_that_at_4.2_Å_eV": {"rev-vdW-DF2": -1.39, "RPBE": -1.43, "BEEF-vdW": -1.45, "r²SCAN+rVV10": -1.41, "range": "0.06 eV, 4% of their mean size", "signs": "agree"}, "in_rev-vdW-DF2": {"move_off_the_site_Å": 0.49, "height_over_the_clean_face's_outermost_atoms_Å": 0.49, "nearest_neighbours_Å": {"Ru": [2.71, 2.71, 2.72, 2.72, 2.97, 2.97], "Al": [3.08, 3.08]}, "bader_charge_e": 0.33, "largest_move_of_a_film_atom_Å": 0.1, "it_and_its_neighbours_Å": "In 0.00 0.00 0.49; Ru -1.50 -2.19 -0.03; Ru 1.50 2.19 -0.03; Ru 2.56 -0.78 -0.03; Ru -2.56 0.78 -0.03; Ru -0.49 1.40 -2.08; Ru 0.50 -1.40 -2.08; Al -1.00 2.87 -0.01; Al 0.99 -2.87 -0.01"}}, {"site_under_the_outermost_atoms_Å": 2.1, "the_guest_lies": "in the site", "formation_energy_eV": {"rev-vdW-DF2": -0.07, "RPBE": 0.41, "BEEF-vdW": 0.11, "r²SCAN+rVV10": 0.02, "range": "0.48 eV, 315% of their mean size", "signs": "differ"}, "energy_over_that_at_4.2_Å_eV": {"rev-vdW-DF2": -0.02, "RPBE": -0.02, "BEEF-vdW": -0.03, "r²SCAN+rVV10": -0.02, "range": "0.01 eV, of values near zero", "signs": "too near zero to tell"}, "in_rev-vdW-DF2": {"move_off_the_site_Å": 0.06, "height_over_the_clean_face's_outermost_atoms_Å": -2.06, "nearest_neighbours_Å": {"Ru": [2.65, 2.65, 2.66, 2.66, 2.67, 2.67, 2.68, 2.68], "Al": [2.98, 2.98, 3.0, 3.0, 3.02, 3.02]}, "bader_charge_e": 0.46, "largest_move_of_a_film_atom_Å": 0.15, "it_and_its_neighbours_Å": "In 0.00 0.00 -2.06; Ru 1.53 2.17 -2.08; Ru -1.53 -2.17 -2.08; Ru -2.56 0.72 -2.09; Ru 2.56 -0.72 -2.09; Ru 0.53 -1.51 0.09; Ru -0.53 1.51 0.09; Ru -0.51 1.44 -4.26; Ru 0.51 -1.44 -4.26; Al -1.97 -0.69 0.06; Al 1.97 0.69 0.07; Al -1.00 2.83 -2.11; Al 1.00 -2.83 -2.11; Al -2.00 -0.71 -4.21; Al 2.00 0.71 -4.21"}}, {"site_under_the_outermost_atoms_Å": 4.2, "the_guest_lies": "in the site", "formation_energy_eV": {"rev-vdW-DF2": -0.05, "RPBE": 0.43, "BEEF-vdW": 0.13, "r²SCAN+rVV10": 0.04, "range": "0.48 eV, 295% of their mean size", "signs": "differ"}, "in_rev-vdW-DF2": {"move_off_the_site_Å": 0.03, "height_over_the_clean_face's_outermost_atoms_Å": -4.19, "nearest_neighbours_Å": {"Ru": [2.65, 2.65, 2.65, 2.66, 2.66, 2.66, 2.66, 2.66], "Al": [2.99, 3.0, 3.01, 3.01, 3.03, 3.03]}, "bader_charge_e": 0.44, "largest_move_of_a_film_atom_Å": 0.11, "it_and_its_neighbours_Å": "In 0.00 0.00 -4.19; Ru 1.52 2.17 -4.20; Ru -1.52 -2.17 -4.20; Ru -2.55 0.72 -4.20; Ru 2.55 -0.72 -4.20; Ru 0.51 -1.45 -2.01; Ru -0.51 1.45 -2.01; Ru 0.51 -1.44 -6.37; Ru -0.51 1.44 -6.37; Al -2.00 -0.71 -2.08; Al 2.00 0.71 -2.08; Al 1.00 -2.84 -4.19; Al -1.00 2.84 -4.19; Al 2.00 0.71 -6.34; Al -2.00 -0.71 -6.34"}}], "run_times": ["rev-vdW-DF2 single points on a crystal at several volumes in VASP, 2 runs (1 to 2 atoms): 364 to 379 s each on 16 vCPUs (AMD EPYC).", "RPBE single points on a crystal at several volumes in VASP, 2 runs (1 to 2 atoms): 19 to 29 s each on 16 vCPUs (AMD EPYC).", "BEEF-vdW single points on a crystal at several volumes in VASP, 2 runs (1 to 2 atoms): 347 to 378 s each on 16 vCPUs (AMD EPYC).", "r²SCAN+rVV10 single points on a crystal at several volumes in VASP, 2 runs (1 to 2 atoms): 96 to 100 s each on 16 vCPUs (AMD EPYC).", "a search with the learned potential PET-MAD, 4 runs (72 atoms): 49 to 55 s each on 16 vCPUs (AMD EPYC).", "rev-vdW-DF2 relaxation of a slab in VASP, with the learned potential PET-MAD choosing the steps, 5 runs (72 atoms): 670 to 1,501 s each on 16 vCPUs (AMD EPYC, Intel Xeon).", "rev-vdW-DF2 single point on a slab in VASP, with Bader's charges by critic2, 4 runs (72 atoms): 677 to 1,147 s each on 16 vCPUs (AMD EPYC, Intel Xeon).", "RPBE, BEEF-vdW and r²SCAN+rVV10 single points on a slab in VASP, 4 runs (72 atoms): 2,503 to 6,507 s each on 16 vCPUs (AMD EPYC, Intel Xeon).", "rev-vdW-DF2 test for spin in VASP, 4 runs (72 atoms): 1,510 to 3,105 s each on 16 vCPUs (AMD EPYC, Intel Xeon).", "rev-vdW-DF2 relaxation of a molecule, and its single points in four functionals, in VASP, 2 runs (2 to 4 atoms): 132 to 344 s each on 16 vCPUs (AMD EPYC)."]}